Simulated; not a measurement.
{"formula": "OsSe2", "space_group": "Pa-3", "property": "orbital make-up of the electronic states", "method": {"name": "r²SCAN, with Löwdin's projections of the states", "program": "our DFT code", "known_error": "In our tests on 61 crystals, our DFT code and VASP agreed within 0.05 eV on a centre and 1 point on a share nine times in ten, but another choice of orbitals often changes a share by 10 to 60% of itself, and typically moves a centre by 0.1 eV, or by 0.3 for an early metal's d and 0.7 for a metal's p."}, "notes": ["Our DFT code projects the states on free atoms' orbitals, made orthogonal by Löwdin's method, and our own script averages over energy, so counts and shares are approximate.", "A shell's centre is the mean energy of the middle 80% of its filled states, over all its element's atoms, and its marks are the means around their 10% and 90% points. Its count includes its share of the bonds, so a formally empty shell has one too.", "Energies are from the Fermi level, and states are counted down to −12 eV, or −17 for Se 4p. A shell may have gaps between its marks, so its centre is a mean and needn't be a level. Weight in a distant band can pull a mark far out, and the centre too.", "Densities of states are of both spins, and are converged to about 5%, except beside narrow peaks and in dips. Those at the Fermi level are averaged over about 0.1 eV, so beside a steep edge they take in its tail.", "The rest of the states lies in shells that aren't named, such as most elements' outer s, or in no orbital, as between the atoms. Most metals' empty p shells aren't projected on, so their neighbours' counts and shares take in part of that weight.", "These states are calculated without spin–orbit coupling, which would split Os 5d and Se 4p."], "caution": "Some of these results are doubtful; see the notes after them.", "values": {"filled_shells": {"Os 5d": {"electrons_per_atom": 7.0, "centre_eV": -1.88, "lower_mark_eV": -5.3, "upper_mark_eV": -0.3}, "Se 4p": {"electrons_per_atom": 4.1, "centre_eV": -4.31, "lower_mark_eV": -6.8, "upper_mark_eV": -1.3}}, "states_at_the_fermi_level_per_eV_per_atom": 0.017, "mean_states_per_eV_per_atom_in_ranges_from_the_fermi_level": {"−1.5 to 0 eV": 1.18, "−0.3 to 0 eV": 0.88, "0 to 0.3 eV": 0.006, "0 to 1.5 eV": 0.034}, "shares_at_the_fermi_level_percent": {"Os 5d": 76, "Se 4p": 19, "the rest": 5}, "states_at_the_fermi_level_per_eV_per_atom_of_its_element": {"Os 5d": 0.04, "Se 4p": 0.005}}, "structure": {"cell": {"a": 5.976}, "sites": [["Os", "4a", 0, 0, 0], ["Se", "8c", 0.3784, 0.3784, 0.3784]], "relaxed_in": "r²SCAN", "starting_structure": "a measured one from the Crystallography Open Database"}, "ground_state": {"method": "r²SCAN", "program": "our DFT code", "energy_above_hull_meV_per_atom": 0, "magnetic_order": "none"}, "notes_on_the_results": {"notes": ["Averaged over about 0.1 eV, the curve that gives the ranges' means has 0.097 at its own Fermi level, so the figures at the Fermi level depend much on how the states are smeared and sampled.", "Within 1.5 eV of the Fermi level the density of states, per eV and atom and averaged over about 0.1 eV, is highest (1.70) at −0.30 eV. It stays above half of that from −0.53 to −0.18 eV. Within 1.5 eV of the Fermi level it is lowest (0.006) at +0.15 eV.", "The remaining notes are on the crystal's structure and ground state.", "The ground state's bands, in r²SCAN, touch or overlap only slightly, and that functional can close a real gap.", "Spin–orbit coupling takes the ground state's density of states at the Fermi level from 0.02 to 0.20 per eV per atom."]}, "run_times": {"this_property": ["Our DFT code, r²SCAN single point with density of states (12 atoms, 6×6×6 k-mesh, 11×11×11 k-mesh for the density of states): 16 s on 16 vCPUs (AMD EPYC)."]}}